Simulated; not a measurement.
{"formula": "SrSnSb2", "space_group": "I4/mcm", "property": "relaxed structure and formation energy", "method": {"name": "r²SCAN+rVV10", "program": "dft"}, "notes": ["A learned potential took the relaxation's first steps, and DFT finished it. No distortion of lower symmetry was looked for, except any that an order of spins or orbitals brings, so the crystal may be unstable against one.", "The values with spin–orbit coupling rest on a further run, with no atom moved. All the others leave it out.", "The hull is built from a list of measured and predicted phases of these elements, in the same method. Most of those were relaxed by a learned potential and then loosely by DFT, which in a few left the potential's cell as it was.", "The states at the Fermi level are averaged over about 0.1 eV.", "The formation energy is relative to fcc Sr (ferromagnetic in r²SCAN+rVV10, unlike the real metal; the moments lower that metal by about 8 meV per Sr atom), grey Sn and rhombohedral Sb.", "Our list of phases has no other structure of this formula, so none was compared."], "values": {"formation_energy_eV_per_atom": -0.606, "energy_above_hull_meV_per_atom": 20, "cohesive_energy_eV_per_atom": 3.36, "band_gap_eV": 0.0, "states_at_fermi_level_per_eV_per_atom": 0.14, "unenhanced_sommerfeld_coefficient_mJ_per_K2_per_mol_of_atoms": 0.34, "density_g_per_cm3": 6.02, "volume_Å3_per_atom": 31.03, "magnetic_order": "none", "formation_energy_with_spin_orbit_eV_per_atom": -0.607, "band_gap_with_spin_orbit_eV": 0.0, "states_at_fermi_level_with_spin_orbit_per_eV_per_atom": 0.17, "dimensions_of_bonding": 3, "is_polar": false, "nearest_neighbours_Å": {"Sn–Sb": 2.88, "Sr–Sb": 3.51}, "neighbours": {"Sr": "8 Sb at 3.51 Å and 2 Sr at 3.65 Å", "Sn": "4 Sb at 2.88 Å [tetrahedron, angles 101 to 114°]", "Sb": "2 Sn at 2.88 Å (79° apart) and 4 Sr at 3.51 Å"}, "shortest_distances_of_other_pairs_Å": {"Sn–Sn": 3.65, "Sb–Sb": 3.9}, "lowest_mixture_of_other_formulas": [{"formula": "SrSn3Sb4", "space_group": "Pnma", "share_of_atoms": 0.526, "formation_energy_eV_per_atom": -0.342, "structure_is_from": "the Materials Project"}, {"formula": "Sr5Sn2Sb6", "space_group": "Pbam", "share_of_atoms": 0.342, "formation_energy_eV_per_atom": -0.931, "structure_is_by_analogy": true}, {"formula": "Sr2Sb3", "space_group": "P2_1/c", "share_of_atoms": 0.132, "formation_energy_eV_per_atom": -0.97, "structure_is_from": "the Materials Project"}], "energy_above_that_mixture_meV_per_atom": 20}, "structure": {"cell": {"a": 8.248, "c": 7.297}, "sites": [["Sr", "4a", 0, 0, 0.25], ["Sn", "4b", 0, 0.5, 0.25], ["Sb", "8h", 0.1907, 0.6907, 0]], "relaxed_in": "r²SCAN+rVV10", "before_relaxation": {"source": "a calculated one from the Alexandria database", "space_group": "I4/mcm", "cell": {"a": 8.33, "c": 7.333}, "sites": [["Sr", "4a", 0, 0, 0.25], ["Sn", "4b", 0, 0.5, 0.25], ["Sb", "8h", 0.1937, 0.6937, 0]]}}, "notes_on_the_results": {"notes": ["No moments survive from a start with parallel spins.", "It has no gap, as the valence and conduction bands overlap, by at least 0.63 eV.", "With spin–orbit coupling it has no gap, as the valence and conduction bands overlap by at least 0.65 eV. Without it there is none, as they overlap by at least 0.63 eV. The two overlaps come from different k-points, so a change in them needn't all be the coupling's."], "on_the_method": {"known_error": "On compounds with a large volume per atom in our tests, it missed measured formation enthalpies by 0.06 eV per atom and volumes by 1.7% on average. Its competing phases and elements may have used any of our builds. Put on one zero, their energies agreed within 0.13 meV per atom in nine of ten, but about one magnetic run in fifty ended in another state."}}, "run_times": {"relaxation_and_ground_state": ["The learned potential PET-MAD, first guess at the structure, which DFT may not use (8 atoms): 11 s on 4 vCPUs (AMD EPYC).", "r²SCAN+rVV10 single point, 4 runs (8 atoms): from 7 s (5×5×5 k-mesh, light settings) to 21 s (7×7×7 k-mesh) on 4 vCPUs (AMD EPYC), summing to 49 s.", "r²SCAN+rVV10 relaxation (8 atoms, 192 k-points, 5 steps): 9 s on 16 vCPUs (AMD EPYC).", "r²SCAN+rVV10 single point with band energies, 2 runs (8 atoms, 192 k-points): 10 s (bands at 94 k-points) and 15 s (bands at 310 k-points) on 16 vCPUs (AMD EPYC).", "r²SCAN+rVV10 single point with band energies, 2 runs (8 atoms, 192 k-points): 13 s (bands at 18 k-points) and 13 s (bands at 17 k-points) on 4 vCPUs (AMD EPYC).", "r²SCAN+rVV10 single point with density of states (8 atoms, 5×5×5 k-mesh, 10×10×10 k-mesh for the density of states): 13 s on 16 vCPUs (AMD EPYC).", "r²SCAN+rVV10+SOC single point with density of states (8 atoms, 5×5×5 k-mesh, 10×10×10 k-mesh for the density of states): 19 s on 16 vCPUs (AMD EPYC).", "r²SCAN+rVV10+SOC single point with band energies (8 atoms, 5×5×5 k-mesh, bands at 11 k-points): 10 s on 16 vCPUs (AMD EPYC).", "Together these used 26 vCPU-minutes."]}}